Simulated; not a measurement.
{"formula": "Sn4Se3S", "space_group": "Pmn2_1", "property": "Bader charges", "method": {"name": "r²SCAN+rVV10, with Bader's analysis of the density", "program": "our DFT code", "known_error": "In our tests on over 100 crystals, our DFT code's and VASP's mean charges of an element differed by 0.01 e in the median, and by about 0.3 e at most, in perchlorates, where our DFT code's match a calculation with all the electrons."}, "notes": ["A Bader charge is not an oxidation state: in a salt it's usually smaller, and in an alloy it also counts how the atoms share the space.", "Our own script averages the atoms' charges, and gives any maximum of the density on a bond between two like atoms of a non-metal or metalloid to those atoms.", "The values leave out spin–orbit coupling."], "caution": "The crystal's structure or ground state is in some doubt; see the notes after the results.", "structure": {"cell": {"a": 11.904, "b": 6.055, "c": 6.002}, "sites": [["Sn", "2a", 0, 0.2354, 0], ["Sn", "2a", 0, 0.7714, 0.4816], ["Sn", "4b", 0.2455, 0.7644, 0.0001], ["Se", "2a", 0, 0.2334, 0.5262], ["Se", "4b", 0.2495, 0.7683, 0.5235], ["S", "2a", 0, 0.7989, 0.0332]], "relaxed_in": "r²SCAN+rVV10", "starting_structure": "a calculated one from the Alexandria database"}, "values": {"mean_charges_e": {"Sn": 0.94, "Se": -0.91, "S": -1.04}, "mean_basin_volumes_Å3": {"Sn": 24.3, "Se": 30.5, "S": 27.8}}, "ground_state": {"method": "r²SCAN+rVV10", "program": "our DFT code", "energy_above_hull_meV_per_atom": 56, "magnetic_order": "none"}, "notes_on_the_results": {"notes": ["The remaining notes are on the crystal's structure and ground state.", "Another structure of this formula, one from OQMD in space group Pm, lies 53 meV per atom below the crystal.", "In r²SCAN+rVV10, a gap as narrow as this crystal's is often half the real one, or less."]}, "run_times": {"this_property": ["Our DFT code, r²SCAN+rVV10 single point with Bader charges (16 atoms, 100 k-points): 22 s on 16 vCPUs (AMD EPYC)."]}}